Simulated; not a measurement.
{"formula": "HfZrMoNi", "space_group": "F-43m", "property": "optical response and colour of a metal", "method": {"name": "r²SCAN", "program": "dft", "known_error": "In our tests on 21 metals, its reflectance near 633 nm missed the measured one by 4 percentage points in the median, but by 19 to 28 in copper, TiN and AuAl₂, and in an earlier test by 38 in VN."}, "notes": ["The spectrum is that of independent particles, without local fields or spin–orbit coupling. The free electrons' damping isn't calculated, but taken as 0.1 eV. The transitions between bands are smeared by 0.1 eV, and their lifetimes, which would smooth peaks and dips, are left out.", "A reflectance is a flat surface's at normal incidence, and the colour is that of its mirror reflection in daylight. They and ε are means over polarisations. The film is free-standing and has that mean ε, and the sunlight is AM1.5G. The sphere is far smaller than the wavelength, and a value for a range is a mean over photon energy. The dip is the lowest clear local minimum from 390 to 750 nm, and its place is only rough.", "The lowest plasmon is taken as the first energy at which ε₁ rises through zero with an ε₂ under 2, or under 5 if that zero is sharp. The strongest peak of energy loss can lie far higher. Over 8 eV ε₁ often grazes zero, so the plasmon can be many eV wide, and another zero could have counted. Its energy hasn't been tested against measurement."], "structure": {"cell": {"a": 6.494}, "sites": [["Hf", "4a", 0, 0, 0], ["Zr", "4b", 0.5, 0.5, 0.5], ["Mo", "4c", 0.25, 0.25, 0.25], ["Ni", "4d", 0.75, 0.75, 0.75]], "relaxed_in": "r²SCAN", "starting_structure": "a calculated one from the Alexandria database"}, "values": {"unscreened_plasma_energy_of_free_electrons_eV": 3.61, "lowest_plasmon_eV": 11.13, "interband_onset_eV": null, "reflectance_percent": {"450 nm": 50, "550 nm": 53, "633 nm": 58, "650 nm": 60}, "permittivity_at_633_nm": {"ε1": -4.7, "ε2": 20}, "dip_in_reflectance": {"wavelength_nm": 410, "reflectance_percent": 44}, "interband_ε2": {"0.5 eV": 87, "0.75 eV": 74, "1 eV": 72, "1.25 eV": 59, "1.5 eV": 34, "2 eV": 19, "3 eV": 14, "5 eV": 11}, "plasmonic_quality_−ε1/ε2_at_633_nm": 0.24, "colour_CIELAB": {"L*": 79, "a*": 1, "b*": 5, "C*": 5}, "sunlight_absorbed_by_an_opaque_piece_percent": 37, "daylight_through_a_10_nm_film_percent": 23, "absorption_of_a_small_sphere_in_water_um2_per_um3": {"400 to 700 nm": 14, "700 to 1350 nm": 3.3}, "mean_interband_ε2_from_800_to_2500_nm": 65}, "ground_state": {"method": "r²SCAN", "program": "dft", "energy_above_hull_meV_per_atom": 107, "magnetic_order": "none"}, "notes_on_the_results": {"notes": ["The mean ε₁ first rises through zero at 0.43 eV, but with an ε₂ of 105 that is too damped to count as a plasmon. The lowest zero that is sharp, or has little loss, is the plasmon at 11.13 eV.", "Up to 8 eV, the mean ε₂ of the transitions between bands has a local peak of 21 at 3.4 eV. It is already over 1 at 0.3 eV, the lowest energy that is looked at, so no onset is given. A clear window, in which it stays under 1 just above the plasmon, is looked for only where the plasmon lies under 5 eV.", "Between 0.5 and 5 eV, a small sphere of it in water absorbs with its most prominent peak at 2.88 eV, where its cross-section for each volume is 20 μm² per μm³ and ε is 0.98 + 14i. By 5 eV that cross-section has risen further, to 46. The sphere's plasmon needs ε₁ near −3.5 and a small ε₂."]}, "run_times": {"this_property": ["r²SCAN single point with independent-particle optics (4 atoms, 1,024 k-points, 78 bands, k·p interpolation between the k-points): 35 s on 4 vCPUs (Intel Xeon)."]}}